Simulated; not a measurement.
{"material": "amorphous Al₀.₈Si₀.₂O₁.₆ on GaN", "family": "amorphous insulators on GaN and silicon carbide", "design": {"channel": "GaN", "host": "Al", "guest": "Si", "share": 0.2, "nitrogen": 0}, "what": "one periodic stack of amorphous Al₀.₈Si₀.₂O₁.₆ and GaN(0001), with two interfaces", "formula": "Al40Ga120H18N120O89Si10", "method": "Quenched from the melt with the learned potential PET-MAD, and partly relaxed in r²SCAN with the channel's inner planes held. The barriers use this stack's line-up, HSE06 edges for the channel, and dielectric-dependent PBE0 edges for the vibrating glass. The channel is two mirrored halves, whose backs are capped with hydrogen and face each other across a gap.", "check_against_measurements": {"summary": "Barriers for holes were compared with 18 photoemission values from three groups, mostly of simple oxides on GaN. A change of insulator within one group's values was 0.63 eV off, against 1.03 eV for predicting no change, but among the metal oxides alone it was hardly better than predicting no change. Barriers for electrons failed the same check (1.6 eV off, no better than no change), and oxynitrides, the interface's own dipole and the other properties are unchecked.", "properties": {"barrier for holes": {"bar": "missed, with an error in a change of 0.63 eV, where 0.5 was allowed and predicting no change gives 1.03", "least_change_taken_as_resolved": "0.65 eV"}}, "failed": {"barrier for electrons": "an error in a change of 1.63 eV, against a bar of 0.50 and 1.60 for predicting no change"}}, "caveats": ["The hybrid's gaps of these glasses can miss those of real films by about 2 eV either way. Silica's is 9.9 eV against a measured 8.9 (Afanas'ev and Stesmans, 2000), and MgO's barriers on GaN are 2.3 eV for holes and 0.1 for electrons, against a measured 1.2 and 2.8 (Supardan and colleagues, 2019)."], "caution": "Some of these results are doubtful; see the notes after them.", "against_photoemission": "This very pair wasn't compared. In the check's Al₂O₃ on GaN, the insulator's conduction edge over the channel's valence edge is 0.13 eV above the median of 3 series of measurements (whose values span 0.8 eV), and the barrier for holes is within 0.1 eV of the median of 2 series of measurements (whose values span 0.8 eV). This design may miss by another amount.", "quench_ps": 13.8, "barriers_ev": {"electrons": 3.139, "holes": 1.238}, "r2scan_gap_at_one_k_point_ev": 1.653, "largest_force_left_ev_angstrom": 0.116, "structure_from_learned_potential": {"lattice_angstrom": [[9.567, 5.524, 0.0], [-9.567, 5.524, 0.0], [0.0, 0.0, 47.189]], "sites_fractional": [["Ga", 0.0045, 0.5013, 0.5917], ["Ga", 0.1717, 0.832, 0.596], ["Ga", 0.0078, 0.0016, 0.5976], ["Ga", 0.1687, 0.3344, 0.595], ["Ga", 0.3419, 0.6716, 0.5972], ["Ga", 0.3334, 0.1629, 0.5938], ["Ga", 0.503, 0.4962, 0.5947], ["Ga", 0.6785, 0.8328, 0.592], ["Ga", 0.5133, 0.9946, 0.5929], ["Ga", 0.6644, 0.3293, 0.5925], ["Ga", 0.8407, 0.668, 0.5933], ["Ga", 0.8356, 0.1703, 0.5956], ["N", 0.1748, 0.6691, 0.5811], ["N", 0.3418, 0.9978, 0.583], ["N", 0.1687, 0.1651, 0.5817], ["N", 0.3378, 0.5023, 0.5825], ["N", 0.5082, 0.8282, 0.5793], ["N", 0.4981, 0.3284, 0.5797], ["N", 0.6709, 0.6615, 0.5804], ["N", 0.8442, 0.006, 0.5825], ["N", 0.6714, 0.1679, 0.5797], ["N", 0.8328, 0.4976, 0.5808], ["N", 0.0086, 0.8383, 0.581], ["N", 0.0012, 0.333, 0.5798], ["Ga", 0.1689, 0.6678, 0.5398], ["Ga", 0.3343, 0.9994, 0.5402], ["Ga", 0.1661, 0.1661, 0.54], ["Ga", 0.3338, 0.5009, 0.5406], ["Ga", 0.5002, 0.8318, 0.5389], ["Ga", 0.4995, 0.3328, 0.539], ["Ga", 0.6667, 0.6652, 0.5392], ["Ga", 0.8359, 0.002, 0.5401], ["Ga", 0.6678, 0.1669, 0.539], ["Ga", 0.833, 0.4996, 0.5392], ["Ga", 0.0017, 0.835, 0.5398], ["Ga", 0.9998, 0.3327, 0.5393], ["N", 0.0, 0.5, 0.526], ["N", 0.1667, 0.8333, 0.526], ["N", 0.0, 0.0, 0.526], ["N", 0.1667, 0.3333, 0.526], ["N", 0.3333, 0.6667, 0.526], ["N", 0.3333, 0.1667, 0.526], ["N", 0.5, 0.5, 0.526], ["N", 0.6667, 0.8333, 0.526], ["N", 0.5, 0.0, 0.526], ["N", 0.6667, 0.3333, 0.526], ["N", 0.8333, 0.6667, 0.526], ["N", 0.8333, 0.1667, 0.526], ["Ga", 0.0, 0.5, 0.4845], ["Ga", 0.1667, 0.8333, 0.4845], ["Ga", 0.0, 0.0, 0.4845], ["Ga", 0.1667, 0.3333, 0.4845], ["Ga", 0.3333, 0.6667, 0.4845], ["Ga", 0.3333, 0.1667, 0.4845], ["Ga", 0.5, 0.5, 0.4845], ["Ga", 0.6667, 0.8333, 0.4845], ["Ga", 0.5, 0.0, 0.4845], ["Ga", 0.6667, 0.3333, 0.4845], ["Ga", 0.8333, 0.6667, 0.4845], ["Ga", 0.8333, 0.1667, 0.4845], ["N", 0.1667, 0.6667, 0.4709], ["N", 0.3333, 1.0, 0.4709], ["N", 0.1667, 0.1667, 0.4709], ["N", 0.3333, 0.5, 0.4709], ["N", 0.5, 0.8333, 0.4709], ["N", 0.5, 0.3333, 0.4709], ["N", 0.6667, 0.6667, 0.4709], ["N", 0.8333, 1.0, 0.4709], ["N", 0.6667, 0.1667, 0.4709], ["N", 0.8333, 0.5, 0.4709], ["N", 0.0, 0.8333, 0.4709], ["N", 1.0, 0.3333, 0.4709], ["Ga", 0.1667, 0.6667, 0.4295], ["Ga", 0.3333, 1.0, 0.4295], ["Ga", 0.1667, 0.1667, 0.4295], ["Ga", 0.3333, 0.5, 0.4295], ["Ga", 0.5, 0.8333, 0.4295], ["Ga", 0.5, 0.3333, 0.4295], ["Ga", 0.6667, 0.6667, 0.4295], ["Ga", 0.8333, 1.0, 0.4295], ["Ga", 0.6667, 0.1667, 0.4295], ["Ga", 0.8333, 0.5, 0.4295], ["Ga", 0.0, 0.8333, 0.4295], ["Ga", 1.0, 0.3333, 0.4295], ["N", 0.0, 0.5, 0.4159], ["N", 0.1667, 0.8333, 0.4159], ["N", 0.0, 0.0, 0.4159], ["N", 0.1667, 0.3333, 0.4159], ["N", 0.3333, 0.6667, 0.4159], ["N", 0.3333, 0.1667, 0.4159], ["N", 0.5, 0.5, 0.4159], ["N", 0.6667, 0.8333, 0.4159], ["N", 0.5, 0.0, 0.4159], ["N", 0.6667, 0.3333, 0.4159], ["N", 0.8333, 0.6667, 0.4159], ["N", 0.8333, 0.1667, 0.4159], ["Ga", 0.0, 0.5, 0.3744], ["Ga", 0.1667, 0.8333, 0.3744], ["Ga", 0.0, 0.0, 0.3744], ["Ga", 0.1667, 0.3333, 0.3744], ["Ga", 0.3333, 0.6667, 0.3744], ["Ga", 0.3333, 0.1667, 0.3744], ["Ga", 0.5, 0.5, 0.3744], ["Ga", 0.6667, 0.8333, 0.3744], ["Ga", 0.5, 0.0, 0.3744], ["Ga", 0.6667, 0.3333, 0.3744], ["Ga", 0.8333, 0.6667, 0.3744], ["Ga", 0.8333, 0.1667, 0.3744], ["N", 0.1667, 0.6667, 0.3609], ["N", 0.3333, 1.0, 0.3609], ["N", 0.1667, 0.1667, 0.3609], ["N", 0.3333, 0.5, 0.3609], ["N", 0.5, 0.8333, 0.3609], ["N", 0.5, 0.3333, 0.3609], ["N", 0.6667, 0.6667, 0.3609], ["N", 0.8333, 1.0, 0.3609], ["N", 0.6667, 0.1667, 0.3609], ["N", 0.8333, 0.5, 0.3609], ["N", 0.0, 0.8333, 0.3609], ["N", 1.0, 0.3333, 0.3609], ["H", 0.3333, 1.0, 0.3392], ["H", 0.1667, 0.1667, 0.3392], ["H", 0.3333, 0.5, 0.3392], ["H", 0.5, 0.8333, 0.3392], ["H", 0.6667, 0.6667, 0.3392], ["H", 0.6667, 0.1667, 0.3392], ["H", 0.8333, 0.5, 0.3392], ["H", 0.0, 0.8333, 0.3392], ["H", 1.0, 0.3333, 0.3392], ["Ga", 0.9942, 0.5005, 0.9992], ["Ga", 0.1637, 0.8348, 0.9997], ["Ga", 0.0027, 0.9991, 0.0002], ["Ga", 0.1595, 0.3306, 0.0014], ["Ga", 0.333, 0.6721, 0.9994], ["Ga", 0.3298, 0.1712, 0.0009], ["Ga", 0.5011, 0.5064, 0.0011], ["Ga", 0.6676, 0.8357, 0.9998], ["Ga", 0.4981, 0.0025, 0.9993], ["Ga", 0.6593, 0.3339, 0.9992], ["Ga", 0.8278, 0.6663, 0.9999], ["Ga", 0.836, 0.1694, 0.0063], ["N", 0.1642, 0.6671, 0.0124], ["N", 0.3324, 0.0035, 0.0135], ["N", 0.1639, 0.165, 0.0149], ["N", 0.3296, 0.5025, 0.0125], ["N", 0.5004, 0.8379, 0.0131], ["N", 0.4958, 0.3361, 0.0141], ["N", 0.6658, 0.6702, 0.0151], ["N", 0.8375, 0.0036, 0.0141], ["N", 0.666, 0.1693, 0.0123], ["N", 0.826, 0.4985, 0.013], ["N", 0.9967, 0.8286, 0.0142], ["N", 0.9973, 0.3385, 0.015], ["Ga", 0.1665, 0.6669, 0.0545], ["Ga", 0.3328, 0.0003, 0.0548], ["Ga", 0.1664, 0.1658, 0.0556], ["Ga", 0.3333, 0.5008, 0.0547], ["Ga", 0.5003, 0.8338, 0.0547], ["Ga", 0.4993, 0.3337, 0.0552], ["Ga", 0.6672, 0.6671, 0.0555], ["Ga", 0.8342, 0.9989, 0.0557], ["Ga", 0.6651, 0.1671, 0.0553], ["Ga", 0.8324, 0.5002, 0.0546], ["Ga", 0.9995, 0.8321, 0.0551], ["Ga", 0.0011, 0.3355, 0.0562], ["N", 0.0, 0.5, 0.0686], ["N", 0.1667, 0.8333, 0.0686], ["N", 0.0, 0.0, 0.0686], ["N", 0.1667, 0.3333, 0.0686], ["N", 0.3333, 0.6667, 0.0686], ["N", 0.3333, 0.1667, 0.0686], ["N", 0.5, 0.5, 0.0686], ["N", 0.6667, 0.8333, 0.0686], ["N", 0.5, 0.0, 0.0686], ["N", 0.6667, 0.3333, 0.0686], ["N", 0.8333, 0.6667, 0.0686], ["N", 0.8333, 0.1667, 0.0686], ["Ga", 0.0, 0.5, 0.1101], ["Ga", 0.1667, 0.8333, 0.1101], ["Ga", 0.0, 0.0, 0.1101], ["Ga", 0.1667, 0.3333, 0.1101], ["Ga", 0.3333, 0.6667, 0.1101], ["Ga", 0.3333, 0.1667, 0.1101], ["Ga", 0.5, 0.5, 0.1101], ["Ga", 0.6667, 0.8333, 0.1101], ["Ga", 0.5, 0.0, 0.1101], ["Ga", 0.6667, 0.3333, 0.1101], ["Ga", 0.8333, 0.6667, 0.1101], ["Ga", 0.8333, 0.1667, 0.1101], ["N", 0.1667, 0.6667, 0.1236], ["N", 0.3333, 1.0, 0.1236], ["N", 0.1667, 0.1667, 0.1236], ["N", 0.3333, 0.5, 0.1236], ["N", 0.5, 0.8333, 0.1236], ["N", 0.5, 0.3333, 0.1236], ["N", 0.6667, 0.6667, 0.1236], ["N", 0.8333, 1.0, 0.1236], ["N", 0.6667, 0.1667, 0.1236], ["N", 0.8333, 0.5, 0.1236], ["N", 0.0, 0.8333, 0.1236], ["N", 1.0, 0.3333, 0.1236], ["Ga", 0.1667, 0.6667, 0.1651], ["Ga", 0.3333, 1.0, 0.1651], ["Ga", 0.1667, 0.1667, 0.1651], ["Ga", 0.3333, 0.5, 0.1651], ["Ga", 0.5, 0.8333, 0.1651], ["Ga", 0.5, 0.3333, 0.1651], ["Ga", 0.6667, 0.6667, 0.1651], ["Ga", 0.8333, 1.0, 0.1651], ["Ga", 0.6667, 0.1667, 0.1651], ["Ga", 0.8333, 0.5, 0.1651], ["Ga", 0.0, 0.8333, 0.1651], ["Ga", 1.0, 0.3333, 0.1651], ["N", 0.0, 0.5, 0.1787], ["N", 0.1667, 0.8333, 0.1787], ["N", 0.0, 0.0, 0.1787], ["N", 0.1667, 0.3333, 0.1787], ["N", 0.3333, 0.6667, 0.1787], ["N", 0.3333, 0.1667, 0.1787], ["N", 0.5, 0.5, 0.1787], ["N", 0.6667, 0.8333, 0.1787], ["N", 0.5, 0.0, 0.1787], ["N", 0.6667, 0.3333, 0.1787], ["N", 0.8333, 0.6667, 0.1787], ["N", 0.8333, 0.1667, 0.1787], ["Ga", 0.0, 0.5, 0.2201], ["Ga", 0.1667, 0.8333, 0.2201], ["Ga", 0.0, 0.0, 0.2201], ["Ga", 0.1667, 0.3333, 0.2201], ["Ga", 0.3333, 0.6667, 0.2201], ["Ga", 0.3333, 0.1667, 0.2201], ["Ga", 0.5, 0.5, 0.2201], ["Ga", 0.6667, 0.8333, 0.2201], ["Ga", 0.5, 0.0, 0.2201], ["Ga", 0.6667, 0.3333, 0.2201], ["Ga", 0.8333, 0.6667, 0.2201], ["Ga", 0.8333, 0.1667, 0.2201], ["N", 0.1667, 0.6667, 0.2337], ["N", 0.3333, 1.0, 0.2337], ["N", 0.1667, 0.1667, 0.2337], ["N", 0.3333, 0.5, 0.2337], ["N", 0.5, 0.8333, 0.2337], ["N", 0.5, 0.3333, 0.2337], ["N", 0.6667, 0.6667, 0.2337], ["N", 0.8333, 1.0, 0.2337], ["N", 0.6667, 0.1667, 0.2337], ["N", 0.8333, 0.5, 0.2337], ["N", 0.0, 0.8333, 0.2337], ["N", 1.0, 0.3333, 0.2337], ["H", 0.3333, 1.0, 0.2553], ["H", 0.1667, 0.1667, 0.2553], ["H", 0.3333, 0.5, 0.2553], ["H", 0.5, 0.8333, 0.2553], ["H", 0.6667, 0.6667, 0.2553], ["H", 0.6667, 0.1667, 0.2553], ["H", 0.8333, 0.5, 0.2553], ["H", 0.0, 0.8333, 0.2553], ["H", 1.0, 0.3333, 0.2553], ["O", 0.3147, 0.5869, 0.6957], ["Al", 0.7264, 0.9758, 0.8667], ["O", 0.0063, 0.5073, 0.6309], ["O", 0.3272, 0.0236, 0.9212], ["O", 0.3028, 0.3131, 0.792], ["Si", 0.9446, 0.4747, 0.9283], ["Si", 0.8474, 0.8553, 0.7727], ["O", 0.9195, 0.7665, 0.7842], ["Al", 0.3008, 0.8487, 0.78], ["O", 0.4896, 0.3003, 0.6778], ["O", 0.0081, 0.9486, 0.9628], ["Al", 0.2178, 0.172, 0.8171], ["Si", 0.1991, 0.2162, 0.7193], ["Al", 0.2603, 0.9929, 0.7217], ["O", 0.5897, 0.8296, 0.681], ["O", 0.5226, 0.5363, 0.9622], ["O", 0.3494, 0.8238, 0.9067], ["Al", 0.6502, 0.1468, 0.6473], ["Al", 0.8474, 0.2005, 0.7044], ["Al", 0.5086, 0.0649, 0.6948], ["O", 0.4956, 0.6592, 0.9086], ["Al", 0.845, 0.8145, 0.6494], ["Al", 0.5121, 0.3386, 0.7135], ["O", 0.3873, 0.8798, 0.7016], ["O", 0.8564, 0.5133, 0.8183], ["O", 0.3776, 0.9946, 0.8578], ["O", 0.6048, 0.3246, 0.9609], ["O", 0.3657, 0.4326, 0.8637], ["O", 0.1288, 0.3201, 0.6319], ["O", 0.2142, 0.8461, 0.7466], ["O", 0.1342, 0.2978, 0.7367], ["Al", 0.4384, 0.4762, 0.8075], ["O", 0.4549, 0.0278, 0.6589], ["O", 0.7927, 0.7572, 0.6855], ["O", 0.3819, 0.2034, 0.8299], ["O", 0.8774, 0.229, 0.8067], ["O", 0.6993, 0.4534, 0.8625], ["O", 0.0946, 0.7523, 0.8643], ["O", 0.8744, 0.2873, 0.7354], ["Al", 0.5263, 0.7254, 0.7677], ["Al", 0.2359, 0.4783, 0.8531], ["Si", 0.1542, 0.5457, 0.6919], ["Al", 0.2103, 0.2625, 0.9407], ["O", 0.7021, 0.8136, 0.6314], ["O", 0.4567, 0.5445, 0.7712], ["O", 0.6046, 0.2726, 0.6312], ["O", 0.3228, 0.1748, 0.6349], ["Al", 0.0593, 0.678, 0.7377], ["O", 0.0309, 0.3881, 0.6814], ["O", 0.3935, 0.9972, 0.8001], ["Al", 0.9754, 0.6469, 0.7931], ["Al", 0.9813, 0.0213, 0.897], ["O", 0.1297, 0.1113, 0.92], ["O", 0.0342, 0.9866, 0.8667], ["Al", 0.4245, 0.5987, 0.9424], ["O", 0.8387, 0.0433, 0.7008], ["O", 0.3575, 0.7017, 0.9593], ["O", 0.4482, 0.1381, 0.7205], ["O", 0.316, 0.4262, 0.9264], ["Al", 0.8338, 0.8322, 0.9474], ["O", 0.0097, 0.9794, 0.6396], ["O", 0.8553, 0.8696, 0.9125], ["O", 0.3885, 0.7283, 0.6343], ["Al", 0.0046, 0.3549, 0.6447], ["O", 0.1089, 0.2785, 0.9657], ["O", 0.6693, 0.5004, 0.715], ["Al", 0.2288, 0.5919, 0.8012], ["Al", 0.4724, 0.7643, 0.8826], ["O", 0.4816, 0.0151, 0.96], ["O", 0.561, 0.787, 0.7326], ["O", 0.7021, 0.8523, 0.9628], ["O", 0.1684, 0.9778, 0.8224], ["Al", 0.3371, 0.8543, 0.9434], ["O", 0.561, 0.4396, 0.9114], ["O", 0.6113, 0.995, 0.6263], ["Al", 0.1844, 0.6998, 0.8855], ["O", 0.9725, 0.547, 0.7645], ["O", 0.9253, 0.0163, 0.7848], ["O", 0.1615, 0.816, 0.635], ["O", 0.6869, 0.789, 0.7902], ["O", 0.8333, 0.2238, 0.6343], ["O", 0.9598, 0.4757, 0.9621], ["O", 0.565, 0.1944, 0.9061], ["Al", 0.9193, 0.3765, 0.828], ["O", 0.1736, 0.4702, 0.7727], ["O", 0.7996, 0.9826, 0.8323], ["Si", 0.9419, 0.2807, 0.8847], ["Al", 0.665, 0.3728, 0.8948], ["Al", 0.4458, 0.7557, 0.7042], ["Al", 0.7074, 0.7756, 0.8286], ["Al", 0.4776, 0.1636, 0.9412], ["O", 0.7955, 0.4736, 0.9211], ["O", 0.6887, 0.1691, 0.6853], ["O", 0.3121, 0.1726, 0.9601], ["O", 0.5107, 0.454, 0.632], ["O", 0.7999, 0.6587, 0.9602], ["O", 0.1763, 0.1945, 0.6857], ["O", 0.3474, 0.5566, 0.8208], ["Si", 0.3429, 0.0416, 0.8282], ["Al", 0.7372, 0.8671, 0.7092], ["O", 0.1731, 0.0746, 0.7346], ["O", 0.1057, 0.5579, 0.7237], ["O", 0.1904, 0.855, 0.9604], ["O", 0.6169, 0.5591, 0.8213], ["O", 0.8693, 0.5635, 0.6756], ["Si", 0.8121, 0.6219, 0.7003], ["Al", 0.4462, 0.015, 0.8912], ["O", 0.2993, 0.6504, 0.8694], ["O", 0.5759, 0.9593, 0.8831], ["O", 0.8442, 0.7308, 0.84], ["O", 0.8784, 0.1057, 0.8864], ["Al", 0.2856, 0.3981, 0.7602], ["Al", 0.6614, 0.4977, 0.9439], ["Al", 0.0244, 0.4168, 0.7502], ["O", 0.9423, 0.7082, 0.7213], ["O", 0.3661, 0.3391, 0.729], ["Al", 0.1721, 0.0758, 0.6611], ["O", 0.1001, 0.4863, 0.8289], ["O", 0.1029, 0.3597, 0.8774], ["O", 0.1522, 0.6745, 0.6747], ["Al", 0.0035, 0.6463, 0.6501], ["O", 0.2095, 0.9617, 0.6836], ["O", 0.3874, 0.75, 0.7801], ["Al", 0.4355, 0.4773, 0.8963], ["Al", 0.1756, 0.0008, 0.9424], ["Si", 0.9206, 0.11, 0.8113], ["O", 0.6178, 0.7857, 0.8589], ["Si", 0.4829, 0.3081, 0.6449], ["Al", 0.2831, 0.8648, 0.6653], ["O", 0.9131, 0.3234, 0.9159], ["Al", 0.5619, 0.8335, 0.645], ["Si", 0.7507, 0.5551, 0.8364], ["O", 0.8472, 0.3055, 0.8616], ["O", 0.8796, 0.6936, 0.6316], ["Al", 0.0422, 0.859, 0.8492], ["O", 0.8125, 0.8436, 0.7404], ["O", 0.0792, 0.6005, 0.9137], ["O", 0.0728, 0.1839, 0.8255], ["O", 0.1578, 0.7162, 0.7999]]}, "structure_after_r2scan": {"lattice_angstrom": [[9.567, 5.524, 0.0], [-9.567, 5.524, 0.0], [0.0, 0.0, 47.189]], "sites_fractional": [["Ga", 0.003, 0.5009, 0.5919], ["Ga", 0.17, 0.831, 0.5963], ["Ga", 0.0056, 0.0002, 0.5978], ["Ga", 0.1655, 0.3325, 0.5951], ["Ga", 0.3405, 0.6695, 0.5967], ["Ga", 0.3317, 0.1625, 0.5941], ["Ga", 0.5011, 0.4952, 0.5946], ["Ga", 0.6763, 0.832, 0.5922], ["Ga", 0.5109, 0.9931, 0.5933], ["Ga", 0.6623, 0.3278, 0.5928], ["Ga", 0.8385, 0.667, 0.5936], ["Ga", 0.8335, 0.1702, 0.5958], ["N", 0.1733, 0.6684, 0.5811], ["N", 0.34, 0.9973, 0.583], ["N", 0.1667, 0.1638, 0.5818], ["N", 0.3354, 0.4997, 0.5823], ["N", 0.5071, 0.8281, 0.5792], ["N", 0.4966, 0.3273, 0.5796], ["N", 0.6693, 0.6611, 0.5805], ["N", 0.8422, 0.0055, 0.5826], ["N", 0.6691, 0.1664, 0.5798], ["N", 0.831, 0.4968, 0.581], ["N", 0.0066, 0.8371, 0.5811], ["N", 0.999, 0.3326, 0.5798], ["Ga", 0.1687, 0.6678, 0.5399], ["Ga", 0.3341, 0.9994, 0.5404], ["Ga", 0.1658, 0.166, 0.5402], ["Ga", 0.3335, 0.5006, 0.5406], ["Ga", 0.5002, 0.8319, 0.539], ["Ga", 0.4993, 0.3327, 0.5391], ["Ga", 0.6666, 0.6653, 0.5394], ["Ga", 0.8358, 0.0021, 0.5404], ["Ga", 0.6676, 0.1667, 0.5392], ["Ga", 0.8327, 0.4996, 0.5394], ["Ga", 0.0016, 0.835, 0.54], ["Ga", 0.9996, 0.3327, 0.5393], ["N", 0.0, 0.5, 0.526], ["N", 0.1667, 0.8333, 0.526], ["N", 0.0, 0.0, 0.526], ["N", 0.1667, 0.3333, 0.526], ["N", 0.3333, 0.6667, 0.526], ["N", 0.3333, 0.1667, 0.526], ["N", 0.5, 0.5, 0.526], ["N", 0.6667, 0.8333, 0.526], ["N", 0.5, 0.0, 0.526], ["N", 0.6667, 0.3333, 0.526], ["N", 0.8333, 0.6667, 0.526], ["N", 0.8333, 0.1667, 0.526], ["Ga", 0.0, 0.5, 0.4845], ["Ga", 0.1667, 0.8333, 0.4845], ["Ga", 0.0, 0.0, 0.4845], ["Ga", 0.1667, 0.3333, 0.4845], ["Ga", 0.3333, 0.6667, 0.4845], ["Ga", 0.3333, 0.1667, 0.4845], ["Ga", 0.5, 0.5, 0.4845], ["Ga", 0.6667, 0.8333, 0.4845], ["Ga", 0.5, 0.0, 0.4845], ["Ga", 0.6667, 0.3333, 0.4845], ["Ga", 0.8333, 0.6667, 0.4845], ["Ga", 0.8333, 0.1667, 0.4845], ["N", 0.1667, 0.6667, 0.4709], ["N", 0.3333, 1.0, 0.4709], ["N", 0.1667, 0.1667, 0.4709], ["N", 0.3333, 0.5, 0.4709], ["N", 0.5, 0.8333, 0.4709], ["N", 0.5, 0.3333, 0.4709], ["N", 0.6667, 0.6667, 0.4709], ["N", 0.8333, 1.0, 0.4709], ["N", 0.6667, 0.1667, 0.4709], ["N", 0.8333, 0.5, 0.4709], ["N", 0.0, 0.8333, 0.4709], ["N", 1.0, 0.3333, 0.4709], ["Ga", 0.1667, 0.6667, 0.4295], ["Ga", 0.3333, 1.0, 0.4295], ["Ga", 0.1667, 0.1667, 0.4295], ["Ga", 0.3333, 0.5, 0.4295], ["Ga", 0.5, 0.8333, 0.4295], ["Ga", 0.5, 0.3333, 0.4295], ["Ga", 0.6667, 0.6667, 0.4295], ["Ga", 0.8333, 1.0, 0.4295], ["Ga", 0.6667, 0.1667, 0.4295], ["Ga", 0.8333, 0.5, 0.4295], ["Ga", 0.0, 0.8333, 0.4295], ["Ga", 1.0, 0.3333, 0.4295], ["N", 0.0, 0.5, 0.4159], ["N", 0.1667, 0.8333, 0.4159], ["N", 0.0, 0.0, 0.4159], ["N", 0.1667, 0.3333, 0.4159], ["N", 0.3333, 0.6667, 0.4159], ["N", 0.3333, 0.1667, 0.4159], ["N", 0.5, 0.5, 0.4159], ["N", 0.6667, 0.8333, 0.4159], ["N", 0.5, 0.0, 0.4159], ["N", 0.6667, 0.3333, 0.4159], ["N", 0.8333, 0.6667, 0.4159], ["N", 0.8333, 0.1667, 0.4159], ["Ga", 0.0, 0.5, 0.3744], ["Ga", 0.1667, 0.8333, 0.3744], ["Ga", 0.0, 0.0, 0.3744], ["Ga", 0.1667, 0.3333, 0.3744], ["Ga", 0.3333, 0.6667, 0.3744], ["Ga", 0.3333, 0.1667, 0.3744], ["Ga", 0.5, 0.5, 0.3744], ["Ga", 0.6667, 0.8333, 0.3744], ["Ga", 0.5, 0.0, 0.3744], ["Ga", 0.6667, 0.3333, 0.3744], ["Ga", 0.8333, 0.6667, 0.3744], ["Ga", 0.8333, 0.1667, 0.3744], ["N", 0.1667, 0.6667, 0.3609], ["N", 0.3333, 1.0, 0.3609], ["N", 0.1667, 0.1667, 0.3609], ["N", 0.3333, 0.5, 0.3609], ["N", 0.5, 0.8333, 0.3609], ["N", 0.5, 0.3333, 0.3609], ["N", 0.6667, 0.6667, 0.3609], ["N", 0.8333, 1.0, 0.3609], ["N", 0.6667, 0.1667, 0.3609], ["N", 0.8333, 0.5, 0.3609], ["N", 0.0, 0.8333, 0.3609], ["N", 1.0, 0.3333, 0.3609], ["H", 0.3333, 1.0, 0.3392], ["H", 0.1667, 0.1667, 0.3392], ["H", 0.3333, 0.5, 0.3392], ["H", 0.5, 0.8333, 0.3392], ["H", 0.6667, 0.6667, 0.3392], ["H", 0.6667, 0.1667, 0.3392], ["H", 0.8333, 0.5, 0.3392], ["H", 0.0, 0.8333, 0.3392], ["H", 1.0, 0.3333, 0.3392], ["Ga", 0.9937, 0.5002, 0.999], ["Ga", 0.1629, 0.8342, 0.9996], ["Ga", 0.0023, 0.9993, 0.9999], ["Ga", 0.1592, 0.3298, 0.0011], ["Ga", 0.3324, 0.6715, 0.9991], ["Ga", 0.3296, 0.1709, 0.0006], ["Ga", 0.5008, 0.5065, 0.0007], ["Ga", 0.6674, 0.8355, 0.9995], ["Ga", 0.4978, 0.0019, 0.9991], ["Ga", 0.6592, 0.334, 0.9989], ["Ga", 0.8275, 0.666, 0.9997], ["Ga", 0.8366, 0.17, 0.0053], ["N", 0.1638, 0.6669, 0.0124], ["N", 0.3321, 0.0033, 0.0134], ["N", 0.164, 0.1646, 0.0149], ["N", 0.3292, 0.5022, 0.0125], ["N", 0.5001, 0.8374, 0.013], ["N", 0.4956, 0.3361, 0.014], ["N", 0.6657, 0.6701, 0.015], ["N", 0.8372, 0.0039, 0.0139], ["N", 0.6661, 0.1691, 0.0121], ["N", 0.8259, 0.4985, 0.0131], ["N", 0.9963, 0.8286, 0.0141], ["N", 0.9976, 0.3386, 0.0149], ["Ga", 0.1664, 0.6669, 0.0543], ["Ga", 0.3327, 0.0004, 0.0547], ["Ga", 0.1664, 0.1658, 0.0555], ["Ga", 0.3332, 0.5007, 0.0545], ["Ga", 0.5002, 0.8338, 0.0545], ["Ga", 0.4991, 0.3338, 0.055], ["Ga", 0.6671, 0.6671, 0.0553], ["Ga", 0.8342, 0.9992, 0.0554], ["Ga", 0.6653, 0.1671, 0.055], ["Ga", 0.8322, 0.5003, 0.0544], ["Ga", 0.9994, 0.832, 0.055], ["Ga", 0.0008, 0.3353, 0.0559], ["N", 0.0, 0.5, 0.0686], ["N", 0.1667, 0.8333, 0.0686], ["N", 0.0, 0.0, 0.0686], ["N", 0.1667, 0.3333, 0.0686], ["N", 0.3333, 0.6667, 0.0686], ["N", 0.3333, 0.1667, 0.0686], ["N", 0.5, 0.5, 0.0686], ["N", 0.6667, 0.8333, 0.0686], ["N", 0.5, 0.0, 0.0686], ["N", 0.6667, 0.3333, 0.0686], ["N", 0.8333, 0.6667, 0.0686], ["N", 0.8333, 0.1667, 0.0686], ["Ga", 0.0, 0.5, 0.1101], ["Ga", 0.1667, 0.8333, 0.1101], ["Ga", 0.0, 0.0, 0.1101], ["Ga", 0.1667, 0.3333, 0.1101], ["Ga", 0.3333, 0.6667, 0.1101], ["Ga", 0.3333, 0.1667, 0.1101], ["Ga", 0.5, 0.5, 0.1101], ["Ga", 0.6667, 0.8333, 0.1101], ["Ga", 0.5, 0.0, 0.1101], ["Ga", 0.6667, 0.3333, 0.1101], ["Ga", 0.8333, 0.6667, 0.1101], ["Ga", 0.8333, 0.1667, 0.1101], ["N", 0.1667, 0.6667, 0.1236], ["N", 0.3333, 1.0, 0.1236], ["N", 0.1667, 0.1667, 0.1236], ["N", 0.3333, 0.5, 0.1236], ["N", 0.5, 0.8333, 0.1236], ["N", 0.5, 0.3333, 0.1236], ["N", 0.6667, 0.6667, 0.1236], ["N", 0.8333, 1.0, 0.1236], ["N", 0.6667, 0.1667, 0.1236], ["N", 0.8333, 0.5, 0.1236], ["N", 0.0, 0.8333, 0.1236], ["N", 1.0, 0.3333, 0.1236], ["Ga", 0.1667, 0.6667, 0.1651], ["Ga", 0.3333, 1.0, 0.1651], ["Ga", 0.1667, 0.1667, 0.1651], ["Ga", 0.3333, 0.5, 0.1651], ["Ga", 0.5, 0.8333, 0.1651], ["Ga", 0.5, 0.3333, 0.1651], ["Ga", 0.6667, 0.6667, 0.1651], ["Ga", 0.8333, 1.0, 0.1651], ["Ga", 0.6667, 0.1667, 0.1651], ["Ga", 0.8333, 0.5, 0.1651], ["Ga", 0.0, 0.8333, 0.1651], ["Ga", 1.0, 0.3333, 0.1651], ["N", 0.0, 0.5, 0.1787], ["N", 0.1667, 0.8333, 0.1787], ["N", 0.0, 0.0, 0.1787], ["N", 0.1667, 0.3333, 0.1787], ["N", 0.3333, 0.6667, 0.1787], ["N", 0.3333, 0.1667, 0.1787], ["N", 0.5, 0.5, 0.1787], ["N", 0.6667, 0.8333, 0.1787], ["N", 0.5, 0.0, 0.1787], ["N", 0.6667, 0.3333, 0.1787], ["N", 0.8333, 0.6667, 0.1787], ["N", 0.8333, 0.1667, 0.1787], ["Ga", 0.0, 0.5, 0.2201], ["Ga", 0.1667, 0.8333, 0.2201], ["Ga", 0.0, 0.0, 0.2201], ["Ga", 0.1667, 0.3333, 0.2201], ["Ga", 0.3333, 0.6667, 0.2201], ["Ga", 0.3333, 0.1667, 0.2201], ["Ga", 0.5, 0.5, 0.2201], ["Ga", 0.6667, 0.8333, 0.2201], ["Ga", 0.5, 0.0, 0.2201], ["Ga", 0.6667, 0.3333, 0.2201], ["Ga", 0.8333, 0.6667, 0.2201], ["Ga", 0.8333, 0.1667, 0.2201], ["N", 0.1667, 0.6667, 0.2337], ["N", 0.3333, 1.0, 0.2337], ["N", 0.1667, 0.1667, 0.2337], ["N", 0.3333, 0.5, 0.2337], ["N", 0.5, 0.8333, 0.2337], ["N", 0.5, 0.3333, 0.2337], ["N", 0.6667, 0.6667, 0.2337], ["N", 0.8333, 1.0, 0.2337], ["N", 0.6667, 0.1667, 0.2337], ["N", 0.8333, 0.5, 0.2337], ["N", 0.0, 0.8333, 0.2337], ["N", 1.0, 0.3333, 0.2337], ["H", 0.3333, 1.0, 0.2553], ["H", 0.1667, 0.1667, 0.2553], ["H", 0.3333, 0.5, 0.2553], ["H", 0.5, 0.8333, 0.2553], ["H", 0.6667, 0.6667, 0.2553], ["H", 0.6667, 0.1667, 0.2553], ["H", 0.8333, 0.5, 0.2553], ["H", 0.0, 0.8333, 0.2553], ["H", 1.0, 0.3333, 0.2553], ["O", 0.3122, 0.5883, 0.6951], ["Al", 0.7223, 0.9732, 0.8668], ["O", 0.0038, 0.5075, 0.6309], ["O", 0.3256, 0.0192, 0.9217], ["O", 0.2993, 0.3128, 0.7923], ["Si", 0.9407, 0.4708, 0.9284], ["Si", 0.8394, 0.8523, 0.773], ["O", 0.9111, 0.7631, 0.7844], ["Al", 0.2945, 0.8478, 0.7805], ["O", 0.4872, 0.302, 0.6781], ["O", 0.0071, 0.9477, 0.9627], ["Al", 0.2148, 0.1721, 0.8175], ["Si", 0.1934, 0.2192, 0.7193], ["Al", 0.2513, 0.995, 0.7226], ["O", 0.5863, 0.8276, 0.6813], ["O", 0.5205, 0.5363, 0.962], ["O", 0.3458, 0.8211, 0.9065], ["Al", 0.644, 0.1444, 0.648], ["Al", 0.8367, 0.1945, 0.7058], ["Al", 0.5004, 0.0647, 0.6953], ["O", 0.4912, 0.6571, 0.9085], ["Al", 0.8425, 0.8146, 0.6498], ["Al", 0.5058, 0.3384, 0.7138], ["O", 0.3826, 0.8793, 0.7014], ["O", 0.8517, 0.5112, 0.8184], ["O", 0.3737, 0.9927, 0.8579], ["O", 0.6027, 0.3233, 0.9608], ["O", 0.3616, 0.4308, 0.8637], ["O", 0.1208, 0.3162, 0.6317], ["O", 0.2087, 0.8476, 0.7469], ["O", 0.1291, 0.3023, 0.7364], ["Al", 0.4346, 0.4772, 0.8074], ["O", 0.4483, 0.029, 0.6592], ["O", 0.7875, 0.7545, 0.6855], ["O", 0.3781, 0.2021, 0.8302], ["O", 0.87, 0.2255, 0.8071], ["O", 0.696, 0.4524, 0.8625], ["O", 0.0903, 0.7512, 0.8651], ["O", 0.8694, 0.2884, 0.7357], ["Al", 0.5191, 0.7255, 0.7681], ["Al", 0.2311, 0.4758, 0.8532], ["Si", 0.1517, 0.5474, 0.6921], ["Al", 0.2083, 0.2598, 0.9404], ["O", 0.7013, 0.8148, 0.6315], ["O", 0.4505, 0.5448, 0.7712], ["O", 0.5997, 0.2706, 0.6312], ["O", 0.3191, 0.1764, 0.635], ["Al", 0.0557, 0.6781, 0.7378], ["O", 0.0291, 0.3915, 0.6814], ["O", 0.3907, 0.9969, 0.8002], ["Al", 0.968, 0.6443, 0.793], ["Al", 0.9794, 0.0197, 0.8969], ["O", 0.1288, 0.1088, 0.9198], ["O", 0.0324, 0.9864, 0.8666], ["Al", 0.4206, 0.5969, 0.9422], ["O", 0.8334, 0.0404, 0.7015], ["O", 0.3545, 0.7001, 0.9592], ["O", 0.4395, 0.1382, 0.7207], ["O", 0.3135, 0.4242, 0.9264], ["Al", 0.8328, 0.8307, 0.9473], ["O", 0.007, 0.9798, 0.6397], ["O", 0.8559, 0.8666, 0.9125], ["O", 0.3883, 0.7219, 0.6336], ["Al", 0.9997, 0.3541, 0.6451], ["O", 0.1068, 0.274, 0.9657], ["O", 0.6645, 0.4992, 0.7153], ["Al", 0.2227, 0.5909, 0.8017], ["Al", 0.4681, 0.7625, 0.8824], ["O", 0.4801, 0.014, 0.96], ["O", 0.5551, 0.7872, 0.7329], ["O", 0.7018, 0.8522, 0.9625], ["O", 0.1648, 0.9767, 0.8224], ["Al", 0.3345, 0.8552, 0.9429], ["O", 0.5591, 0.4402, 0.9113], ["O", 0.6042, 0.9924, 0.6271], ["Al", 0.1803, 0.6971, 0.8857], ["O", 0.9673, 0.5466, 0.7643], ["O", 0.9175, 0.0139, 0.7847], ["O", 0.1591, 0.8154, 0.6352], ["O", 0.6794, 0.7878, 0.7905], ["O", 0.8277, 0.2238, 0.6343], ["O", 0.9527, 0.4706, 0.9623], ["O", 0.561, 0.1938, 0.9059], ["Al", 0.9138, 0.3734, 0.8285], ["O", 0.1671, 0.4689, 0.7733], ["O", 0.796, 0.9801, 0.8327], ["Si", 0.9385, 0.2769, 0.8851], ["Al", 0.6616, 0.372, 0.8946], ["Al", 0.4421, 0.7562, 0.7043], ["Al", 0.7035, 0.7739, 0.8288], ["Al", 0.4766, 0.162, 0.941], ["O", 0.7929, 0.4713, 0.9209], ["O", 0.6813, 0.1647, 0.686], ["O", 0.3102, 0.1706, 0.96], ["O", 0.5087, 0.4538, 0.6318], ["O", 0.7975, 0.657, 0.9601], ["O", 0.1731, 0.1986, 0.6856], ["O", 0.3422, 0.5556, 0.821], ["Si", 0.3393, 0.0405, 0.8284], ["Al", 0.7309, 0.8639, 0.7098], ["O", 0.1632, 0.0763, 0.7346], ["O", 0.1053, 0.5601, 0.724], ["O", 0.1875, 0.8529, 0.9604], ["O", 0.6135, 0.5591, 0.8214], ["O", 0.8631, 0.5606, 0.6755], ["Si", 0.8073, 0.6199, 0.7003], ["Al", 0.4447, 0.0134, 0.891], ["O", 0.2949, 0.6485, 0.8693], ["O", 0.5731, 0.9578, 0.8835], ["O", 0.8414, 0.7296, 0.8403], ["O", 0.8746, 0.102, 0.8868], ["Al", 0.2791, 0.3979, 0.7608], ["Al", 0.6591, 0.4964, 0.9437], ["Al", 0.0214, 0.4171, 0.7501], ["O", 0.9394, 0.7074, 0.7208], ["O", 0.3601, 0.3393, 0.7293], ["Al", 0.1683, 0.079, 0.6615], ["O", 0.0944, 0.4839, 0.8295], ["O", 0.0996, 0.3561, 0.8779], ["O", 0.1475, 0.676, 0.675], ["Al", 0.9995, 0.645, 0.6506], ["O", 0.2033, 0.9639, 0.6841], ["O", 0.3796, 0.7483, 0.7803], ["Al", 0.4323, 0.4763, 0.8961], ["Al", 0.1737, 0.9987, 0.9422], ["Si", 0.9153, 0.1077, 0.8115], ["O", 0.6132, 0.784, 0.859], ["Si", 0.4797, 0.3083, 0.6452], ["Al", 0.2769, 0.8668, 0.6663], ["O", 0.9094, 0.3188, 0.9165], ["Al", 0.5585, 0.8304, 0.6454], ["Si", 0.7474, 0.5544, 0.8364], ["O", 0.8437, 0.3026, 0.8622], ["O", 0.8781, 0.6947, 0.6318], ["Al", 0.0395, 0.8579, 0.8495], ["O", 0.8048, 0.8382, 0.7407], ["O", 0.0759, 0.5964, 0.9139], ["O", 0.0683, 0.1821, 0.8253], ["O", 0.1508, 0.7147, 0.8001]]}, "definitions": "The barrier for holes is the channel's valence edge less the insulator's, and that for electrons is the insulator's conduction edge less the channel's. By our own rule, the glass's valence edge passes over one filled level for every 20 anions, which in oxides usually puts it 0.2 to 0.7 eV under the highest, and with nitrogen can put it further. Its conduction edge passes over up to as many empty levels that are spread over fewer than ten atoms.", "notes_on_the_results": {"known_limit": "Against 12 measured cases on GaN and SiC, ten of this method's conduction edges were within about 0.8 eV, as often high as low. MgO's was about 3 eV too low, and that of an oxide of Al and Ti 1.5 eV too high. So a change in the barrier for electrons between insulators was no better than predicting none. "}, "run_times": ["r²SCAN and HSE06 on the channel's crystal (4 atoms): 11 s on 16 vCPUs (Intel Xeon).", "melt, quench and vibrations of the glass with PET-MAD, 6 runs (117 atoms): 1,820 to 1,961 s each on 4 vCPUs (AMD EPYC).", "r²SCAN relaxation of the glass in the DFT code, 6 runs (117 atoms): 81 to 266 s each on 16 vCPUs (AMD EPYC).", "levels of the glass in the DFT code, once with HSE06 and twice with dielectric-dependent PBE0, 6 runs (117 atoms): 115 to 319 s each on 16 vCPUs (AMD EPYC).", "melt and quench of the insulator on the channel with PET-MAD, 10 runs (307 atoms): 1,272 to 2,550 s each on 16 vCPUs (AMD EPYC).", "r²SCAN relaxation of the stack in the DFT code, 10 runs (397 atoms): 247 to 591 s each on 16 vCPUs (AMD EPYC, Intel Xeon)."]}